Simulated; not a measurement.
{"formula": "Ag2Al2Te3S", "space_group": "C2", "property": "point defect", "of": {"defect": "Cr on Al's site"}, "method": {"name": "DD-RSH-CAM supercell at one k-point, with the atoms held where r²SCAN+rVV10 left them after a search in PBEsol, and corrected for its size", "program": "VASP 6.6.1, with our DFT code for the band gap and the permittivities, and pydefect 0.10.1 for the correction", "known_error": "Only four levels of V to Ni in semiconductors were checked, which were 0.5 eV from measured ones on average and up to 1.2."}, "notes": ["Charges from +3 to −3 were calculated, in a supercell of 48 atoms whose images lie 11.5 Å apart. There, at one mean-value k-point, away from Γ, VASP relaxed 41 defect structures with PBEsol, and then, with r²SCAN+rVV10, the best at each charge that the defect held. A relaxation stops, often at its first step in the second functional, once it is predicted to gain under 4 meV more in the first or 8 meV in the second, and that gain is counted. One that runs out of steps may have up to 50 meV left. The size correction (after Kumagai and Oba) uses a static permittivity of 8.9 to 9.5 by axis.", "The remaining notes are on the crystal's structure and ground state.", "r²SCAN+rVV10 puts Cu's and Ag's filled d levels too high, so such a compound's gap is typically 0.6 to 1.1 eV too narrow, and can close."], "caution": "Some of these results are doubtful; see the notes after them.", "values": {"stable_charges": null, "transition_levels": null}, "structure": {"cell": {"a": 12.931, "b": 6.252, "c": 6.12, "beta": 116.75}, "sites": [["Ag", "4c", 0.1121, 0, 0.8313], ["Al", "4c", 0.1183, 0.4647, 0.3849], ["Te", "2a", 0, 0.7032, 0], ["Te", "4c", 0.2476, 0.2207, 0.2635], ["S", "2b", 0, 0.2751, 0.5]], "relaxed_in": "r²SCAN+rVV10", "starting_structure": "a calculated one, made by putting other elements into a structure from the Materials Project or the Crystallography Open Database and relaxing it with the learned potential PET-OMat"}, "ground_state": {"method": "r²SCAN+rVV10", "program": "our DFT code", "energy_above_hull_meV_per_atom": 37, "magnetic_order": "none"}, "notes_on_the_results": {"notes": ["VASP then ran DD-RSH-CAM on six of the defect's structures and on the perfect cell, with the atoms held. Those are the states that were stable in r²SCAN or might become so, with any other spin that lay lowest in PBEsol but that neither of the two could hold, and the hybrid hasn't tested any other charge. The valence-band top is the perfect cell's highest level, moved by r²SCAN's step from its k-point to the true top, and the gap of 2.5 eV is DD-RSH-CAM's by our DFT code. These values leave out spin–orbit coupling, which narrows the ground state's gap by 0.09 eV. DD-RSH-CAM's share of exact exchange falls from 100% at short range to 14% at long range, which is the inverse of the crystal's electronic permittivity, and is half way between at 0.4 Å.", "Its levels in DD-RSH-CAM aren't settled, since at a charge of +1 a carrier has a wide orbital, which in so small a cell gains up to 0.2 eV too much by exchange with itself.", "Counting from the valence-band top, the study from r²SCAN+rVV10's energies, in HSE06's gap of 2.2 eV, has (+1/0) at 0.41 eV; (0/−1) at 1.20 eV; (−1/−2) at 2.06 eV. That puts (+1/0) 1.74 eV, (0/−1) 0.95 eV and (−1/−2) 0.09 eV below HSE06's conduction-band bottom.", "These further numbers aren't settled. By DD-RSH-CAM's own states, at +3, +2, +1, 0, −1 and −2, (+1/0) lies 0.01 eV above the valence-band top, and (0/−1) lies 0.62 eV above the valence-band top. The energy of so spread a hole depends on the cell. At its one k-point, the perfect crystal's highest filled level lies 0.19 eV below the valence-band top, and the hole gains up to 0.23 eV by exchange with itself."]}, "run_times": {"this_property": ["Our DFT code, r²SCAN DFPT permittivity and Born charges with their ground state (8 atoms, 72 k-points, further k-points of its own for the field's response): 35 s on 16 vCPUs (AMD EPYC).", "Our DFT code, RPA@r²SCAN dielectric matrix at one q-point with its ground state (8 atoms, 4 k-points, 922 empty bands, 150 eV screening cutoff): 51 s on 16 vCPUs (Intel Xeon).", "Our DFT code, DD-RSH-CAM single point (8 atoms, 50 k-points): 97 s on 16 vCPUs (AMD EPYC).", "Our DFT code, DD-RSH-CAM's screened stand-in single point with band energies (8 atoms, 50 k-points, bands at 4 k-points): 99 s on 16 vCPUs (AMD EPYC).", "Our DFT code, r²SCAN single point, 2 runs (8 atoms): 8 s (48 k-points) and 11 s (180 k-points) on 4 vCPUs.", "Our DFT code, r²SCAN single point with band energies, 3 runs (8 atoms): from 8 s (48 k-points, bands at 5 k-points) to 20 s (48 k-points, bands at 106 k-points) on 4 vCPUs, summing to 36 s.", "Our DFT code, HSE06 single point with band energies (8 atoms, 50 k-points, bands at 4 k-points): 2.2 min on 16 vCPUs (AMD EPYC).", "Our DFT code, r²SCAN DFPT Γ-point phonons, permittivity and Born charges with their ground state (8 atoms, 72 k-points, further k-points of its own for the field's response): 76 s on 16 vCPUs (Intel Xeon).", "pydefect, finite-size charge corrections, 48 runs: 2 to 3 s each on 4 vCPUs, summing to 1.7 min.", "Its runs, timed or not, include those on the perfect crystal, and the semilocal search for the defect's structures."]}}